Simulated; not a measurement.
{"formula": "ScAgAu3", "space_group": "Cm", "property": "optical response and colour of a metal", "method": {"name": "r²SCAN", "program": "dft", "known_error": "In our tests on 21 metals, its reflectance near 633 nm missed the measured one by 4 percentage points in the median, but by 19 to 28 in copper, TiN and AuAl₂, and in an earlier test by 38 in VN."}, "notes": ["The spectrum is that of independent particles, without local fields or spin–orbit coupling. The free electrons' damping isn't calculated, but taken as 0.1 eV. The transitions between bands are smeared by 0.1 eV, and their lifetimes, which would smooth peaks and dips, are left out.", "A reflectance is a flat surface's at normal incidence, and the colour is that of its mirror reflection in daylight. They and ε are means over polarisations. The film is free-standing and has that mean ε, and the sunlight is AM1.5G. The sphere is far smaller than the wavelength, and a value for a range is a mean over photon energy.", "r²SCAN puts the filled d bands of Ag and Au too high, so any transitions from them begin too low, in a true metal by some tenths of an eV.", "The lowest plasmon is taken as the first energy at which ε₁ rises through zero with an ε₂ under 2, or under 5 if that zero is sharp. The strongest peak of energy loss can lie far higher. Over 8 eV ε₁ often grazes zero, so the plasmon can be many eV wide, and another zero could have counted. Its energy hasn't been tested against measurement."], "values": {"unscreened_plasma_energy_of_free_electrons_eV": 4.55, "least_unscreened_plasma_energy_over_polarisations_eV": 4.45, "polarisation_of_plasmon_and_onset": "none, as they are those of the mean ε", "lowest_plasmon_eV": 10.6, "interband_onset_eV": null, "reflectance_percent": {"450 nm": 54, "550 nm": 55, "633 nm": 59, "650 nm": 59}, "permittivity_at_633_nm": {"ε1": -2.1, "ε2": 23}, "interband_ε2": {"0.5 eV": 17, "0.75 eV": 10, "1 eV": 14, "1.25 eV": 27, "1.5 eV": 42, "2 eV": 23, "3 eV": 12, "5 eV": 7.4}, "plasmonic_quality_−ε1/ε2_at_633_nm": 0.09, "colour_CIELAB": {"L*": 80, "a*": 2, "b*": 3, "C*": 4}, "sunlight_absorbed_by_an_opaque_piece_percent": 43, "daylight_through_a_10_nm_film_percent": 22, "width_of_hyperbolic_range_eV": 0.0, "absorption_of_a_small_sphere_in_water_um2_per_um3": {"400 to 700 nm": 16, "700 to 1350 nm": 3.6}, "mean_interband_ε2_from_800_to_2500_nm": 21}, "structure": {"cell": {"a": 9.269, "b": 4.068, "c": 6.56, "beta": 134.29}, "sites": [["Sc", "2a", 0, 0, 0], ["Ag", "2a", 0.1892, 0, 0.5937], ["Au", "2a", 0.3923, 0, 0.1875], ["Au", "2a", 0.593, 0, 0.7989], ["Au", "2a", 0.7911, 0, 0.4007]], "relaxed_in": "r²SCAN", "starting_structure": "a calculated one from the Open Quantum Materials Database"}, "ground_state": {"method": "r²SCAN", "program": "dft", "energy_above_hull_meV_per_atom": 35, "magnetic_order": "none"}, "notes_on_the_results": {"notes": ["The free electrons' plasma energy is 4.55 eV (4.7 at 60° from c, 4.5 along b and 4.5 at 16° from a). The mean ε₁ first rises through zero at 0.84 eV, but with an ε₂ of 13 that is too damped to count as a plasmon. The lowest zero that is sharp, or has little loss, is the plasmon at 10.60 eV.", "Up to 8 eV, the mean ε₂ of the transitions between bands has a local peak of 42 at 1.5 eV. It is already over 1 at 0.3 eV, the lowest energy that is looked at, so no onset is given. A clear window, in which it stays under 1 just above the plasmon, is looked for only where the plasmon lies under 5 eV.", "At 633 nm, by axis, ε is −7.7 + 20i along b, −3.0 + 27i at 61° from c and 4.4 + 23i at 17° from a. Depending on the polarisation, the reflectance runs from 54 to 62%, a contrast of 9 points by the unrounded values.", "The absorption of a small sphere of it in water has no strong, clear peak between 0.5 and 5 eV, but rises to 71 μm² per μm³ by 5 eV. The sphere's plasmon needs ε₁ near −3.5 and a small ε₂.", "From 2.95 eV to 4.20 eV, ε₁ is negative for one polarisation and positive for another, and that is the widest of several such stretches. But to count as hyperbolic it has to be larger in size than ε₂ in both, and no such range is 0.05 eV wide. Within that stretch it comes nearest at 3.06 eV, where ε is −1.7 + 12i nearly perpendicular to the ab plane and 1.7 + 12i along b."]}, "run_times": {"this_property": ["r²SCAN single point with independent-particle optics (5 atoms, 768 k-points, 384-point k-mesh for the optics, 77 bands, k·p interpolation between the k-points): 2.5 min on 4 vCPUs (AMD EPYC)."]}}